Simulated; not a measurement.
{"material": "amorphous Zr₀.₉Hf₀.₁O₂ on 3C-SiC", "family": "amorphous insulators on silicon, germanium and other cubic channels", "design": {"channel": "3C-SiC", "host": "Zr", "guest": "Hf", "share": 0.1, "nitrogen": 0}, "what": "one periodic stack of amorphous Zr₀.₉Hf₀.₁O₂ and 3C-SiC(001), with two interfaces", "formula": "Hf3Zr24C60O74Si70", "method": "A stack is periodic, with two abrupt interfaces on 3C-SiC(001), and has no native oxide, interlayer, hydrogen or fixed charge. Both of the channel's faces end in Si. The insulator has just enough extra anions to take the electrons of the faces' cut bonds. The insulator was melted and quenched between the faces by the learned potential PET-MAD, with every mass set to 25 u, under restraints that keep the channel whole, its back bonds free of anions, the anions apart and the film unpolarised. Then r²SCAN relaxed it for up to about eight steps at one k-point, with the channel's inner planes held, and lined up the two sides by the potentials at their atoms. The insulator's edges are medians over 6 cells of the glass alone, which PET-MAD quenched and r²SCAN relaxed. They are from PBE0 with 1/ε∞ of exact exchange, in one snapshot of PET-MAD's zero-point and 300 K vibrations. The channel's edges are HSE06's at r²SCAN's lattice, with the valence edge raised as spin–orbit coupling raises r²SCAN's. The code is our DFT code, but for the channel's lattice and spin–orbit shift and the glass's ε∞, which are VASP's.", "check_against_measurements": {"summary": "This method failed its check, against internal photoemission from one group on 12 channels and photoemission from seven groups on silicon. Between channels, a change in the insulator's conduction edge over the channel's valence edge was 0.68 eV off (root mean square), where 0.5 was allowed and predicting no change gives 0.70. A change of insulator was 0.69 eV off for electrons, against 0.64, and 0.87 for holes, against 0.92. Without silica, both were about twice as far off as predicting no change. Against internal photoemission, the conduction edges of insulators other than silica lay 0.5 eV too low on silicon, on average, and 0.5 eV too high on germanium. Barriers for holes were 0.7 eV too high on average, and Al₂O₃'s and HfO₂'s on silicon 0.9 to 2.3 eV too high. Nine of the alloy channels weren't compared, SiGe among them. The channel's gap, which the barrier for electrons subtracts, is unchecked, as are the density, the permittivity and the bonds.", "properties": {}}, "caveats": ["The potential feels no long-range field, and it sets where the ions near the interface end up, and so the interface's dipole. Melting eight pairs again in r²SCAN moved their mean barriers by up to 0.7 eV, and the standard errors leave that out.", "A stack has a gap if r²SCAN gives it over 0.3 eV at its one k-point. The others are averaged in, and the mean is unsound if they are the majority.", "By our own rule, a cell is partly crystallised if its cations' strongest Bragg peak is over half a perfect crystal's. Glassy ones have 0.15 to 0.4 of it, and some lie between.", "The hybrid's gaps of these glasses can miss those of real films by about 2 eV either way. Silica's is 9.9 eV against a measured 8.9 (Afanas'ev and Stesmans, 2000)."], "this_stack": {"electron_barrier_ev": 1.941, "hole_barrier_ev": 1.415, "r2scan_gap_at_one_k_point_ev": 2.612}, "mean_of_all_stacks": {"electron_barrier_ev": 2.061, "hole_barrier_ev": 1.294, "percent_with_a_gap": 100.0}, "partly_crystallised": false, "strongest_bragg_peak_of_the_cations": 0.467, "mean_atom_of_the_channel_faces": {"bonds_to_insulator_anions": 2.0, "bonds_to_insulator_cations": 0.0, "bonds_along_the_face": 0.0, "share_with_under_four_bonds": 0.0}, "largest_force_left_ev_angstrom": 0.097, "quench_ps": 15.0, "structure_from_learned_potential": {"lattice_angstrom": [[8.708, 4.354, 0.0], [-4.354, 8.708, 0.0], [0.0, 0.0, 28.902]], "sites_fractional": [["Si", 0.0198, 0.9965, 0.4626], ["Si", 0.309, 0.1047, 0.448], ["Si", 0.2331, 0.4034, 0.459], ["Si", 0.5169, 0.5085, 0.447], ["Si", 0.3913, 0.7982, 0.4485], ["Si", 0.6761, 0.8942, 0.4464], ["Si", 0.5923, 0.1984, 0.4487], ["Si", 0.8749, 0.2987, 0.4534], ["Si", 0.8046, 0.603, 0.4489], ["Si", 0.099, 0.7003, 0.4516], ["C", 0.2558, 0.2576, 0.415], ["C", 0.3492, 0.9512, 0.4124], ["C", 0.4515, 0.6523, 0.4117], ["C", 0.5537, 0.3518, 0.4127], ["C", 0.6425, 0.0503, 0.412], ["C", 0.7461, 0.749, 0.4119], ["C", 0.8454, 0.4485, 0.4132], ["C", 0.9496, 0.1476, 0.4208], ["C", 0.0494, 0.8534, 0.4169], ["C", 0.1516, 0.5439, 0.4186], ["Si", 0.0994, 0.2022, 0.3793], ["Si", 0.1967, 0.9012, 0.3767], ["Si", 0.2984, 0.5979, 0.3769], ["Si", 0.4011, 0.3025, 0.3756], ["Si", 0.4969, 0.9995, 0.3745], ["Si", 0.5996, 0.7, 0.3744], ["Si", 0.7011, 0.4002, 0.3748], ["Si", 0.8017, 0.0984, 0.378], ["Si", 0.9005, 0.8027, 0.3773], ["Si", 0.0016, 0.4966, 0.378], ["C", 0.15, 0.05, 0.339], ["C", 0.45, 0.15, 0.339], ["C", 0.35, 0.45, 0.339], ["C", 0.65, 0.55, 0.339], ["C", 0.55, 0.85, 0.339], ["C", 0.85, 0.95, 0.339], ["C", 0.75, 0.25, 0.339], ["C", 0.05, 0.35, 0.339], ["C", 0.95, 0.65, 0.339], ["C", 0.25, 0.75, 0.339], ["Si", 0.0, 0.0, 0.3013], ["Si", 0.3, 0.1, 0.3013], ["Si", 0.2, 0.4, 0.3013], ["Si", 0.5, 0.5, 0.3013], ["Si", 0.4, 0.8, 0.3013], ["Si", 0.7, 0.9, 0.3013], ["Si", 0.6, 0.2, 0.3013], ["Si", 0.9, 0.3, 0.3013], ["Si", 0.8, 0.6, 0.3013], ["Si", 0.1, 0.7, 0.3013], ["C", 0.25, 0.25, 0.2636], ["C", 0.35, 0.95, 0.2636], ["C", 0.45, 0.65, 0.2636], ["C", 0.55, 0.35, 0.2636], ["C", 0.65, 0.05, 0.2636], ["C", 0.75, 0.75, 0.2636], ["C", 0.85, 0.45, 0.2636], ["C", 0.95, 0.15, 0.2636], ["C", 0.05, 0.85, 0.2636], ["C", 0.15, 0.55, 0.2636], ["Si", 0.1, 0.2, 0.226], ["Si", 0.2, 0.9, 0.226], ["Si", 0.3, 0.6, 0.226], ["Si", 0.4, 0.3, 0.226], ["Si", 0.5, 1.0, 0.226], ["Si", 0.6, 0.7, 0.226], ["Si", 0.7, 0.4, 0.226], ["Si", 0.8, 0.1, 0.226], ["Si", 0.9, 0.8, 0.226], ["Si", 1.0, 0.5, 0.226], ["C", 0.15, 0.05, 0.1883], ["C", 0.45, 0.15, 0.1883], ["C", 0.35, 0.45, 0.1883], ["C", 0.65, 0.55, 0.1883], ["C", 0.55, 0.85, 0.1883], ["C", 0.85, 0.95, 0.1883], ["C", 0.75, 0.25, 0.1883], ["C", 0.05, 0.35, 0.1883], ["C", 0.95, 0.65, 0.1883], ["C", 0.25, 0.75, 0.1883], ["Si", 0.0, 0.0, 0.1507], ["Si", 0.3, 0.1, 0.1507], ["Si", 0.2, 0.4, 0.1507], ["Si", 0.5, 0.5, 0.1507], ["Si", 0.4, 0.8, 0.1507], ["Si", 0.7, 0.9, 0.1507], ["Si", 0.6, 0.2, 0.1507], ["Si", 0.9, 0.3, 0.1507], ["Si", 0.8, 0.6, 0.1507], ["Si", 0.1, 0.7, 0.1507], ["C", 0.25, 0.25, 0.113], ["C", 0.35, 0.95, 0.113], ["C", 0.45, 0.65, 0.113], ["C", 0.55, 0.35, 0.113], ["C", 0.65, 0.05, 0.113], ["C", 0.75, 0.75, 0.113], ["C", 0.85, 0.45, 0.113], ["C", 0.95, 0.15, 0.113], ["C", 0.05, 0.85, 0.113], ["C", 0.15, 0.55, 0.113], ["Si", 0.0946, 0.1996, 0.0738], ["Si", 0.2001, 0.9004, 0.0747], ["Si", 0.3043, 0.6018, 0.0741], ["Si", 0.4007, 0.301, 0.0762], ["Si", 0.4978, 0.9983, 0.0751], ["Si", 0.5942, 0.7008, 0.0739], ["Si", 0.7, 0.3999, 0.076], ["Si", 0.805, 0.1002, 0.074], ["Si", 0.9014, 0.802, 0.0753], ["Si", 0.9985, 0.4992, 0.0756], ["C", 0.1461, 0.0503, 0.0358], ["C", 0.4497, 0.1511, 0.0396], ["C", 0.3535, 0.4494, 0.0363], ["C", 0.647, 0.5489, 0.0379], ["C", 0.5416, 0.85, 0.0336], ["C", 0.8559, 0.9505, 0.0341], ["C", 0.7528, 0.2514, 0.0376], ["C", 0.0435, 0.3502, 0.0346], ["C", 0.9497, 0.6504, 0.0393], ["C", 0.2537, 0.7514, 0.0356], ["Si", 0.016, 0.9726, 0.9933], ["Si", 0.2958, 0.1186, 0.0026], ["Si", 0.1996, 0.4014, 0.0007], ["Si", 0.5122, 0.4723, 0.9987], ["Si", 0.3795, 0.8304, 0.991], ["Si", 0.6986, 0.9007, 0.0006], ["Si", 0.6047, 0.1857, 0.0033], ["Si", 0.8818, 0.3294, 0.9961], ["Si", 0.7944, 0.6158, 0.0032], ["Si", 0.1038, 0.6848, 0.0024], ["Zr", 0.5686, 0.1638, 0.6758], ["O", 0.1455, 0.872, 0.8499], ["O", 0.5589, 0.3637, 0.5389], ["O", 0.9371, 0.9279, 0.6019], ["O", 0.6509, 0.0457, 0.9735], ["O", 0.4162, 0.9901, 0.8609], ["O", 0.657, 0.5602, 0.4778], ["Zr", 0.4205, 0.8114, 0.7184], ["O", 0.5005, 0.554, 0.9508], ["O", 0.7304, 0.2367, 0.4793], ["O", 0.031, 0.6758, 0.6576], ["O", 0.7399, 0.5134, 0.8762], ["O", 0.6245, 0.5493, 0.6359], ["O", 0.7994, 0.9329, 0.48], ["Hf", 0.8058, 0.7669, 0.7386], ["O", 0.3567, 0.2744, 0.6771], ["Zr", 0.4423, 0.4773, 0.67], ["O", 0.7564, 0.1588, 0.6369], ["O", 0.5923, 0.1343, 0.7896], ["O", 0.3293, 0.0738, 0.568], ["Zr", 0.1042, 0.0468, 0.5788], ["O", 0.0587, 0.8183, 0.9727], ["O", 0.9305, 0.1785, 0.5612], ["Zr", 0.8124, 0.8838, 0.55], ["O", 0.0184, 0.0447, 0.9425], ["O", 0.8014, 0.4284, 0.5784], ["Zr", 0.8769, 0.003, 0.6671], ["O", 0.8777, 0.8128, 0.8927], ["O", 0.0009, 0.3432, 0.8588], ["Zr", 0.1965, 0.6531, 0.6178], ["O", 0.3797, 0.4832, 0.5971], ["Zr", 0.7969, 0.08, 0.7831], ["O", 0.9884, 0.4163, 0.6422], ["O", 0.8415, 0.4829, 0.9732], ["O", 0.5279, 0.2311, 0.6099], ["O", 0.3433, 0.9884, 0.9722], ["Zr", 0.3461, 0.8022, 0.8707], ["O", 0.797, 0.8061, 0.6688], ["Hf", 0.0466, 0.5362, 0.7158], ["O", 0.259, 0.943, 0.7313], ["O", 0.7277, 0.0851, 0.7153], ["O", 0.5962, 0.3598, 0.7056], ["O", 0.8672, 0.2509, 0.9472], ["O", 0.3199, 0.7546, 0.7901], ["Zr", 0.8151, 0.3067, 0.8838], ["O", 0.2024, 0.3421, 0.511], ["O", 0.7689, 0.6912, 0.5716], ["O", 0.2138, 0.8561, 0.5957], ["O", 0.0888, 0.5751, 0.5665], ["O", 0.4863, 0.7404, 0.5628], ["Zr", 0.0147, 0.383, 0.5605], ["O", 0.5545, 0.7186, 0.8637], ["O", 0.1747, 0.0638, 0.4772], ["Zr", 0.9765, 0.9775, 0.8788], ["O", 0.9378, 0.9537, 0.7334], ["O", 0.5264, 0.4434, 0.8069], ["O", 0.5587, 0.3226, 0.9752], ["O", 0.3381, 0.5723, 0.8625], ["Zr", 0.3736, 0.2871, 0.5621], ["Zr", 0.843, 0.5832, 0.6341], ["Zr", 0.7517, 0.7159, 0.8508], ["O", 0.1512, 0.5443, 0.9735], ["O", 0.8093, 0.8751, 0.8049], ["O", 0.382, 0.4717, 0.477], ["O", 0.8271, 0.2998, 0.7875], ["O", 0.2508, 0.2595, 0.973], ["O", 0.2487, 0.7506, 0.4766], ["Zr", 0.4206, 0.8993, 0.5999], ["O", 0.7612, 0.6149, 0.7881], ["Hf", 0.1492, 0.2805, 0.666], ["Zr", 0.7161, 0.2228, 0.5715], ["O", 0.173, 0.2696, 0.5935], ["O", 0.0234, 0.7144, 0.7528], ["Zr", 0.463, 0.1744, 0.8379], ["O", 0.3611, 0.7674, 0.9391], ["O", 0.9458, 0.6579, 0.4761], ["O", 0.7444, 0.7546, 0.9742], ["O", 0.441, 0.5884, 0.7297], ["Zr", 0.5282, 0.5017, 0.885], ["Zr", 0.0873, 0.2885, 0.8005], ["O", 0.0092, 0.9429, 0.5178], ["O", 0.535, 0.8469, 0.4746], ["Zr", 0.5884, 0.5618, 0.5675], ["O", 0.4794, 0.9751, 0.6637], ["O", 0.381, 0.7248, 0.6526], ["O", 0.8312, 0.5515, 0.708], ["O", 0.5784, 0.2926, 0.8813], ["O", 0.1528, 0.4905, 0.7769], ["O", 0.6061, 0.8236, 0.7404], ["O", 0.0518, 0.3139, 0.7266], ["Zr", 0.3421, 0.5469, 0.7932], ["Zr", 0.691, 0.4328, 0.7634], ["O", 0.4494, 0.1557, 0.4778], ["O", 0.2224, 0.503, 0.6756], ["O", 0.0312, 0.0797, 0.8047], ["O", 0.288, 0.2646, 0.8145], ["O", 0.9537, 0.3764, 0.4933], ["Zr", 0.1197, 0.89, 0.7755], ["O", 0.6587, 0.0125, 0.5622], ["O", 0.0712, 0.0924, 0.651], ["O", 0.8166, 0.1091, 0.8596]]}, "structure_after_r2scan": {"lattice_angstrom": [[8.708, 4.354, 0.0], [-4.354, 8.708, 0.0], [0.0, 0.0, 28.902]], "sites_fractional": [["Si", 0.0201, 0.9928, 0.4627], ["Si", 0.3088, 0.1036, 0.4486], ["Si", 0.2353, 0.4012, 0.4596], ["Si", 0.5177, 0.5078, 0.4476], ["Si", 0.3935, 0.7979, 0.4491], ["Si", 0.6786, 0.8945, 0.4476], ["Si", 0.5939, 0.1983, 0.4492], ["Si", 0.878, 0.2962, 0.4535], ["Si", 0.8053, 0.6018, 0.4494], ["Si", 0.1006, 0.6994, 0.4521], ["C", 0.2566, 0.2564, 0.4154], ["C", 0.3498, 0.9506, 0.413], ["C", 0.4528, 0.6519, 0.4123], ["C", 0.5546, 0.3513, 0.4131], ["C", 0.6431, 0.0496, 0.4126], ["C", 0.747, 0.7485, 0.4127], ["C", 0.8464, 0.4475, 0.4139], ["C", 0.9506, 0.1455, 0.4208], ["C", 0.0502, 0.8517, 0.417], ["C", 0.153, 0.5425, 0.4193], ["Si", 0.1, 0.2013, 0.3795], ["Si", 0.1974, 0.9009, 0.3769], ["Si", 0.2994, 0.5976, 0.3773], ["Si", 0.4016, 0.3024, 0.3759], ["Si", 0.4976, 0.9994, 0.3749], ["Si", 0.6003, 0.7003, 0.3748], ["Si", 0.7018, 0.4001, 0.3751], ["Si", 0.8018, 0.0982, 0.3782], ["Si", 0.9006, 0.8022, 0.3775], ["Si", 0.0021, 0.4964, 0.3784], ["C", 0.15, 0.05, 0.339], ["C", 0.45, 0.15, 0.339], ["C", 0.35, 0.45, 0.339], ["C", 0.65, 0.55, 0.339], ["C", 0.55, 0.85, 0.339], ["C", 0.85, 0.95, 0.339], ["C", 0.75, 0.25, 0.339], ["C", 0.05, 0.35, 0.339], ["C", 0.95, 0.65, 0.339], ["C", 0.25, 0.75, 0.339], ["Si", 0.0, 0.0, 0.3013], ["Si", 0.3, 0.1, 0.3013], ["Si", 0.2, 0.4, 0.3013], ["Si", 0.5, 0.5, 0.3013], ["Si", 0.4, 0.8, 0.3013], ["Si", 0.7, 0.9, 0.3013], ["Si", 0.6, 0.2, 0.3013], ["Si", 0.9, 0.3, 0.3013], ["Si", 0.8, 0.6, 0.3013], ["Si", 0.1, 0.7, 0.3013], ["C", 0.25, 0.25, 0.2636], ["C", 0.35, 0.95, 0.2636], ["C", 0.45, 0.65, 0.2636], ["C", 0.55, 0.35, 0.2636], ["C", 0.65, 0.05, 0.2636], ["C", 0.75, 0.75, 0.2636], ["C", 0.85, 0.45, 0.2636], ["C", 0.95, 0.15, 0.2636], ["C", 0.05, 0.85, 0.2636], ["C", 0.15, 0.55, 0.2636], ["Si", 0.1, 0.2, 0.226], ["Si", 0.2, 0.9, 0.226], ["Si", 0.3, 0.6, 0.226], ["Si", 0.4, 0.3, 0.226], ["Si", 0.5, 1.0, 0.226], ["Si", 0.6, 0.7, 0.226], ["Si", 0.7, 0.4, 0.226], ["Si", 0.8, 0.1, 0.226], ["Si", 0.9, 0.8, 0.226], ["Si", 1.0, 0.5, 0.226], ["C", 0.15, 0.05, 0.1883], ["C", 0.45, 0.15, 0.1883], ["C", 0.35, 0.45, 0.1883], ["C", 0.65, 0.55, 0.1883], ["C", 0.55, 0.85, 0.1883], ["C", 0.85, 0.95, 0.1883], ["C", 0.75, 0.25, 0.1883], ["C", 0.05, 0.35, 0.1883], ["C", 0.95, 0.65, 0.1883], ["C", 0.25, 0.75, 0.1883], ["Si", 0.0, 0.0, 0.1507], ["Si", 0.3, 0.1, 0.1507], ["Si", 0.2, 0.4, 0.1507], ["Si", 0.5, 0.5, 0.1507], ["Si", 0.4, 0.8, 0.1507], ["Si", 0.7, 0.9, 0.1507], ["Si", 0.6, 0.2, 0.1507], ["Si", 0.9, 0.3, 0.1507], ["Si", 0.8, 0.6, 0.1507], ["Si", 0.1, 0.7, 0.1507], ["C", 0.25, 0.25, 0.113], ["C", 0.35, 0.95, 0.113], ["C", 0.45, 0.65, 0.113], ["C", 0.55, 0.35, 0.113], ["C", 0.65, 0.05, 0.113], ["C", 0.75, 0.75, 0.113], ["C", 0.85, 0.45, 0.113], ["C", 0.95, 0.15, 0.113], ["C", 0.05, 0.85, 0.113], ["C", 0.15, 0.55, 0.113], ["Si", 0.095, 0.1994, 0.0741], ["Si", 0.2006, 0.8999, 0.0745], ["Si", 0.3047, 0.6015, 0.0741], ["Si", 0.4011, 0.301, 0.0761], ["Si", 0.4977, 0.9979, 0.0751], ["Si", 0.5945, 0.7007, 0.074], ["Si", 0.7, 0.4, 0.076], ["Si", 0.805, 0.1002, 0.0742], ["Si", 0.9018, 0.802, 0.0754], ["Si", 0.9984, 0.499, 0.0757], ["C", 0.146, 0.0502, 0.0365], ["C", 0.4497, 0.1507, 0.04], ["C", 0.354, 0.4496, 0.0366], ["C", 0.6471, 0.5492, 0.0385], ["C", 0.542, 0.8495, 0.034], ["C", 0.8564, 0.9509, 0.0347], ["C", 0.7527, 0.2511, 0.0382], ["C", 0.0438, 0.3498, 0.0355], ["C", 0.9502, 0.6503, 0.0399], ["C", 0.2552, 0.7507, 0.0356], ["Si", 0.0162, 0.9731, 0.9942], ["Si", 0.2958, 0.1172, 0.0035], ["Si", 0.1995, 0.4007, 0.0017], ["Si", 0.5128, 0.4735, 0.9992], ["Si", 0.3825, 0.8291, 0.9911], ["Si", 0.6992, 0.9004, 0.0015], ["Si", 0.6044, 0.186, 0.004], ["Si", 0.8831, 0.3277, 0.9972], ["Si", 0.7951, 0.6149, 0.0042], ["Si", 0.1042, 0.6846, 0.0033], ["Zr", 0.5829, 0.1457, 0.6761], ["O", 0.1656, 0.8599, 0.8507], ["O", 0.5699, 0.3495, 0.5397], ["O", 0.9509, 0.9094, 0.6014], ["O", 0.6511, 0.0454, 0.9751], ["O", 0.4369, 0.9813, 0.8567], ["O", 0.6584, 0.5579, 0.479], ["Zr", 0.436, 0.7896, 0.7194], ["O", 0.5071, 0.5539, 0.9509], ["O", 0.7335, 0.234, 0.4795], ["O", 0.0483, 0.6574, 0.6593], ["O", 0.76, 0.4992, 0.8775], ["O", 0.6392, 0.5307, 0.6364], ["O", 0.8024, 0.9333, 0.4815], ["Hf", 0.8228, 0.7486, 0.7384], ["O", 0.3723, 0.2558, 0.678], ["Zr", 0.457, 0.4588, 0.6701], ["O", 0.7693, 0.142, 0.6377], ["O", 0.6207, 0.1403, 0.7895], ["O", 0.3427, 0.0576, 0.5676], ["Zr", 0.1175, 0.0282, 0.5782], ["O", 0.0592, 0.8187, 0.9743], ["O", 0.9416, 0.1633, 0.5619], ["Zr", 0.8238, 0.8663, 0.55], ["O", 0.0207, 0.0424, 0.9429], ["O", 0.8134, 0.409, 0.5795], ["Zr", 0.8923, 0.9852, 0.6669], ["O", 0.8988, 0.7991, 0.892], ["O", 0.0236, 0.3204, 0.8618], ["Zr", 0.2118, 0.6365, 0.6184], ["O", 0.3904, 0.4669, 0.5974], ["Zr", 0.8201, 0.0656, 0.7825], ["O", 0.0012, 0.3949, 0.6438], ["O", 0.8419, 0.4807, 0.9752], ["O", 0.5393, 0.214, 0.6101], ["O", 0.3423, 0.9867, 0.9734], ["Zr", 0.3679, 0.7922, 0.8689], ["O", 0.8139, 0.7889, 0.6694], ["Hf", 0.0618, 0.5173, 0.7163], ["O", 0.279, 0.9269, 0.7336], ["O", 0.7427, 0.0634, 0.7159], ["O", 0.6106, 0.3411, 0.7066], ["O", 0.8733, 0.2487, 0.9484], ["O", 0.3356, 0.7326, 0.791], ["Zr", 0.8335, 0.292, 0.8833], ["O", 0.2084, 0.3384, 0.5121], ["O", 0.7808, 0.6747, 0.5728], ["O", 0.2296, 0.8403, 0.5968], ["O", 0.0828, 0.5616, 0.5713], ["O", 0.498, 0.7237, 0.5643], ["Zr", 0.0278, 0.365, 0.56], ["O", 0.5765, 0.7077, 0.8655], ["O", 0.1746, 0.0641, 0.4785], ["Zr", 0.9959, 0.9656, 0.8794], ["O", 0.9573, 0.9385, 0.7333], ["O", 0.5476, 0.4282, 0.8087], ["O", 0.5576, 0.3228, 0.9762], ["O", 0.3599, 0.5601, 0.8631], ["Zr", 0.3859, 0.2704, 0.5609], ["Zr", 0.862, 0.5643, 0.6332], ["Zr", 0.772, 0.7007, 0.8505], ["O", 0.1513, 0.5436, 0.9749], ["O", 0.8234, 0.8607, 0.804], ["O", 0.3846, 0.4694, 0.4782], ["O", 0.8556, 0.2886, 0.7885], ["O", 0.2496, 0.2582, 0.9748], ["O", 0.2504, 0.7497, 0.477], ["Zr", 0.4375, 0.8865, 0.5998], ["O", 0.7775, 0.5965, 0.7884], ["Hf", 0.1648, 0.2623, 0.6656], ["Zr", 0.7282, 0.2076, 0.5724], ["O", 0.187, 0.2517, 0.5932], ["O", 0.0394, 0.698, 0.7533], ["Zr", 0.4844, 0.1698, 0.8366], ["O", 0.3728, 0.7695, 0.9384], ["O", 0.9468, 0.6561, 0.477], ["O", 0.7464, 0.7547, 0.9756], ["O", 0.4513, 0.5654, 0.7308], ["Zr", 0.5473, 0.4908, 0.8868], ["Zr", 0.1038, 0.2754, 0.8011], ["O", 0.0169, 0.9296, 0.5174], ["O", 0.5365, 0.8471, 0.4755], ["Zr", 0.6011, 0.5464, 0.5682], ["O", 0.4943, 0.9561, 0.6645], ["O", 0.3947, 0.7047, 0.6543], ["O", 0.848, 0.5332, 0.7084], ["O", 0.5934, 0.2803, 0.8834], ["O", 0.1604, 0.4771, 0.7796], ["O", 0.621, 0.7996, 0.7414], ["O", 0.0743, 0.2941, 0.7273], ["Zr", 0.3564, 0.5216, 0.7943], ["Zr", 0.7093, 0.4121, 0.7637], ["O", 0.4499, 0.1554, 0.4789], ["O", 0.2363, 0.4825, 0.6758], ["O", 0.0499, 0.0648, 0.8054], ["O", 0.3099, 0.267, 0.814], ["O", 0.9603, 0.3675, 0.4939], ["Zr", 0.137, 0.8722, 0.7759], ["O", 0.6697, 0.9917, 0.5654], ["O", 0.0859, 0.0743, 0.6505], ["O", 0.8335, 0.0931, 0.8597]]}, "definitions": "The barrier for holes is the channel's valence edge less the insulator's, and that for electrons is the insulator's conduction edge less the channel's. By our own rule, the glass's valence edge passes over one filled level for every 20 anions, which in oxides usually puts it 0.2 to 0.7 eV under the highest, and with nitrogen can put it further. Its conduction edge passes over up to as many empty levels that are spread over fewer than ten atoms.", "run_times": ["r²SCAN and HSE06 on the channel's crystal in our DFT code (8 atoms): 9 s on 16 vCPUs (AMD EPYC).", "melt, quench and vibrations of the glass with PET-MAD, 6 runs (99 atoms): 2,124 to 2,845 s each on 4 vCPUs (AMD EPYC).", "r²SCAN relaxation of the glass in our DFT code, 6 runs (99 atoms): 138 to 307 s each on 16 vCPUs (AMD EPYC).", "levels of the glass in our DFT code, once with HSE06 and twice with dielectric-dependent PBE0, 6 runs (99 atoms): 221 to 571 s each on 16 vCPUs (AMD EPYC, Intel Xeon).", "melt and quench of the insulator on the channel with PET-MAD, 10 runs (231 atoms): 583 to 1,008 s each on 16 vCPUs (AMD EPYC, Intel Xeon).", "r²SCAN relaxation of the stack in our DFT code, 10 runs (231 atoms): 74 to 255 s each on 16 vCPUs (AMD EPYC, Intel Xeon)."]}